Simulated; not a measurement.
{"material": "amorphous Bi₆₃Nb₂₅Al₁₂ oxide", "family": "optical oxide films and glasses", "design": {"base": "Bi", "second": "Nb", "second_percent": 25, "third": "Al", "third_percent": 12, "fourth": null, "fourth_percent": 0}, "nominal_atomic_percent": {"Al": 4.36, "Bi": 22.91, "Nb": 9.09, "O": 63.64}, "method": "One cell of this glass, which learned potentials quenched from the melt and DFT then relaxed. One cell's values scatter about the glass's. Springs kept the hot anions from pairing. So fast a quench leaves more disorder than a real glass has, and the composition may really crystallise or unmix. VASP then calculated the cells in r²SCAN+rVV10 at one k-point, without spin. A cell counts as relaxed if no force is over 0.15 eV/Å. A learned potential proposes how the ions follow a strain or a field, and directions in which it slides are pinned. That can leave one cell's modulus a fifth too high. The moduli are Voigt's averages, an upper bound. Neighbours are counted within 1.32 times the cation's usual distance to its three nearest anions, and their means are over the cations. The mean bond length averages each kind of bond's median. The formation energy is from the elements' crystals and molecules, whose runs had their own cutoff and k-meshes, with no correction. The electrons' responses are plain r²SCAN's. ε∞ and the Born charges are from our DFT code, by perturbation theory on a 3×3×3 mesh, and the ions' part of κ from its r²SCAN+rVV10 forces at one k-point. For the charges and the ions' part, our DFT code first relaxed each cell's atoms and volume again, in r²SCAN+rVV10. ε∞, the other values and any relaxed structure shown are of the cells as VASP had relaxed them. The spectrum is VASP's, of independent electrons on a 2×2×2 mesh, with the empty bands raised by HSE06's shift. Tauc's line is fitted where α is 30,000 to 200,000 per cm, and no gap is given where it ends well below the cells' lowest transitions. The index is at 633 nm, from our DFT code's ε∞, with that spectrum's dispersion.", "check_against_measurements": {"summary": "Against measurements on dense films and bulk glasses of oxides and oxynitrides, this method's mean error, and its root-mean-square error in a change, were: density 1% low and 5% (45 cases); Young's modulus 18% low and 21% (29 cases); index 1% high and 3% (34 cases); dielectric constant κ 3% low and 37% (76 cases); Tauc gap 13% low and 23% (31 cases, and 1 with no value). Over amorphous materials of all sorts, they were 1% high and 2% for 50 bond lengths, and 1% high and 13% for 53 coordination numbers. No formation energy or thermal conductivity was compared. Those cases had ε∞, the Born charges and the forces from VASP, so the index and κ with our DFT code's haven't been compared with measurements.", "properties": {"density": {"bar": "met", "least_change_taken_as_resolved": "12%"}, "Young's modulus": {"bar": "missed, with an error in a change of 21% (23% among films), against a bar of 11% and 64% for predicting no change", "least_change_taken_as_resolved": "26%"}, "refractive index": {"bar": "missed, with an error in a change of 4.1% among films, against a bar of 3.5% and 19% for predicting no change", "least_change_taken_as_resolved": "7%"}, "dielectric constant κ": {"bar": "missed, with an error in a change of 37% (45% among films), against a bar of 15% and 90% for predicting no change", "least_change_taken_as_resolved": "57%"}, "Tauc gap": {"bar": "missed, with an error in a change of 23%, against a bar of 9% and 39% for predicting no change", "least_change_taken_as_resolved": "26%"}, "mean bond length": {"bar": "missed, with an error in a change of 2.7% among films, against a bar of 2% and 22% for predicting no change", "least_change_taken_as_resolved": "4%"}, "mean coordination number": {"bar": "missed, with an error in a change of 13% (15% among films), against a bar of 10% and 69% for predicting no change", "least_change_taken_as_resolved": "17%"}}}, "atoms_in_the_cell": {"Al": 5, "Bi": 22, "Nb": 9, "O": 63}, "density_g_per_cm3": 6.656, "youngs_modulus_gpa": null, "mean_coordination": 5.028, "mean_bond_length_angstrom": 2.149, "formation_energy_ev_per_atom": -2.044, "static_dielectric_constant": 21.411, "refractive_index": 2.177, "tauc_gap_ev": 3.665, "bulk_modulus_gpa": null, "shear_modulus_gpa": null, "electronic_dielectric_constant": 4.471, "hse06_gap_between_levels_at_gamma_ev": 3.726, "failures": [], "structure_from_the_learned_potential": {"cubic_cell_side_angstrom": 12.091, "positions_angstrom": {"Al": [[2.07, 1.842, 10.476], [5.337, 9.207, 10.061], [12.034, 0.011, 1.577], [5.147, 6.509, 4.641], [1.143, 2.8, 3.053]], "Bi": [[1.106, 2.384, 6.417], [5.162, 1.918, 10.817], [10.284, 1.338, 3.808], [4.205, 3.911, 7.887], [3.055, 6.731, 2.514], [8.276, 6.844, 11.253], [3.118, 11.94, 8.312], [10.446, 7.484, 4.974], [3.92, 0.843, 5.224], [4.585, 6.004, 11.041], [0.182, 10.833, 6.083], [11.258, 6.281, 9.238], [7.732, 4.068, 8.864], [7.103, 7.291, 7.604], [3.209, 10.813, 11.997], [6.833, 3.864, 1.063], [8.36, 10.451, 11.0], [4.171, 9.141, 6.562], [2.055, 8.19, 9.377], [9.954, 3.258, 11.589], [9.256, 9.954, 2.537], [11.865, 8.991, 11.971]], "Nb": [[1.323, 9.396, 3.26], [6.056, 12.019, 2.074], [7.23, 1.733, 5.035], [1.885, 6.215, 5.774], [10.255, 9.285, 8.346], [10.627, 4.906, 2.614], [11.542, 11.877, 10.048], [1.441, 4.366, 0.356], [7.919, 4.764, 5.319]], "O": [[5.02, 3.709, 11.883], [4.514, 11.155, 1.671], [2.263, 8.566, 1.763], [1.318, 9.796, 10.641], [2.598, 7.408, 6.939], [11.912, 11.911, 11.942], [1.695, 7.401, 4.035], [0.159, 1.587, 2.258], [6.837, 5.099, 7.144], [3.059, 0.861, 11.552], [12.048, 6.545, 5.905], [6.192, 1.352, 0.967], [4.029, 8.189, 10.682], [6.933, 8.829, 10.842], [3.859, 5.562, 9.178], [2.103, 10.177, 4.723], [8.758, 6.327, 6.027], [9.454, 4.709, 4.129], [3.554, 5.715, 4.847], [7.031, 5.992, 9.679], [9.463, 9.311, 0.581], [8.174, 3.025, 6.213], [1.615, 0.079, 6.769], [10.649, 6.695, 2.604], [2.484, 5.754, 11.846], [12.072, 4.065, 3.508], [11.959, 8.3, 8.491], [1.088, 10.913, 2.114], [3.395, 2.595, 9.577], [11.576, 0.551, 5.198], [11.342, 10.99, 8.217], [5.909, 3.121, 9.041], [2.694, 9.798, 8.128], [7.544, 10.928, 1.763], [0.985, 0.833, 9.525], [7.852, 3.148, 11.332], [11.836, 4.819, 0.876], [5.593, 1.938, 5.964], [11.608, 9.269, 3.735], [5.989, 0.464, 3.864], [10.163, 0.879, 10.033], [2.195, 3.577, 1.854], [1.074, 3.108, 11.141], [6.975, 5.877, 0.467], [9.552, 7.482, 9.026], [10.407, 11.761, 2.351], [7.408, 2.964, 3.754], [9.383, 4.004, 1.422], [1.926, 2.293, 4.511], [6.468, 5.375, 4.369], [4.451, 11.471, 6.722], [8.589, 10.01, 8.911], [8.588, 0.409, 4.763], [5.648, 7.438, 6.035], [9.753, 5.076, 10.537], [11.852, 7.14, 11.036], [10.616, 10.021, 10.477], [4.796, 10.822, 10.536], [4.762, 7.545, 3.286], [10.018, 9.078, 6.524], [1.803, 4.57, 6.677], [3.127, 1.978, 6.958], [5.439, 8.837, 8.319]]}}, "structure_relaxed_by_dft": {"cubic_cell_side_angstrom": 11.794, "positions_angstrom": {"Al": [[1.903, 1.93, 10.124], [5.277, 9.146, 9.833], [0.001, 0.231, 1.504], [4.959, 6.107, 4.504], [1.226, 2.971, 3.019]], "Bi": [[1.015, 2.193, 6.375], [4.855, 1.768, 10.749], [10.054, 1.365, 3.837], [4.3, 3.717, 7.639], [3.089, 6.589, 2.29], [8.239, 6.643, 11.23], [3.124, 11.63, 8.119], [9.812, 7.306, 4.915], [3.766, 0.773, 5.011], [4.847, 5.835, 10.893], [0.196, 10.404, 6.016], [10.953, 6.096, 8.92], [7.711, 3.557, 9.013], [6.433, 6.777, 7.834], [2.901, 10.28, 0.131], [6.74, 3.698, 1.245], [7.769, 10.356, 10.751], [4.005, 8.864, 6.23], [1.943, 8.073, 9.146], [9.941, 2.989, 11.498], [9.008, 9.843, 2.568], [11.371, 8.788, 11.724]], "Nb": [[1.269, 9.204, 3.099], [5.862, 11.706, 2.08], [7.084, 1.294, 4.715], [1.637, 5.96, 5.448], [9.801, 9.116, 8.228], [10.444, 4.99, 2.608], [11.17, 11.739, 9.725], [1.452, 4.361, 0.214], [7.719, 4.6, 5.411]], "O": [[4.952, 3.799, 11.604], [4.587, 10.51, 1.664], [2.294, 8.527, 1.49], [1.203, 9.685, 10.398], [2.42, 7.188, 6.53], [11.586, 0.163, 11.574], [1.563, 7.28, 3.652], [0.164, 1.805, 2.23], [6.727, 4.567, 7.078], [2.84, 0.967, 11.24], [11.567, 6.471, 5.649], [5.388, 1.467, 1.207], [3.776, 8.678, 10.601], [6.768, 8.35, 10.566], [4.61, 5.739, 8.741], [2.144, 9.935, 4.512], [8.531, 6.136, 6.253], [9.242, 4.891, 4.117], [3.292, 5.424, 4.4], [7.011, 5.443, 9.84], [9.164, 8.973, 0.656], [8.201, 2.753, 5.569], [1.68, 0.04, 6.539], [10.355, 6.763, 2.441], [2.507, 5.64, 11.241], [0.212, 4.335, 3.553], [11.639, 8.151, 8.283], [1.165, 10.783, 1.887], [3.227, 2.844, 9.401], [11.397, 0.525, 5.175], [10.945, 10.825, 7.947], [5.8, 2.682, 8.794], [2.423, 9.577, 7.697], [7.478, 10.99, 1.471], [0.949, 0.895, 9.068], [7.734, 2.852, 11.226], [11.61, 4.835, 0.894], [5.492, 1.999, 5.518], [11.265, 9.264, 3.57], [5.826, 11.646, 3.986], [9.859, 1.168, 9.673], [2.264, 3.627, 1.725], [0.792, 3.112, 10.775], [6.756, 5.812, 0.721], [9.229, 7.337, 8.958], [10.21, 11.613, 2.27], [7.344, 1.863, 3.029], [9.169, 4.014, 1.507], [1.914, 2.295, 4.463], [6.301, 4.957, 4.258], [4.438, 11.158, 6.519], [8.168, 9.888, 8.633], [8.538, 0.045, 4.758], [5.308, 6.903, 6.004], [9.67, 4.703, 10.28], [11.571, 6.935, 10.752], [10.297, 9.922, 10.199], [5.655, 10.802, 10.283], [4.758, 7.326, 3.252], [9.688, 8.94, 6.375], [1.646, 4.474, 6.531], [3.152, 1.866, 6.879], [5.089, 8.65, 8.147]]}}, "notes_on_the_results": {"why_null": "Values of youngs_modulus_gpa, bulk_modulus_gpa and shear_modulus_gpa that aren't known to be sound are left out."}, "run_times": ["r²SCAN response to a field in our DFT code, 8 runs (99 atoms): 32 to 41 s each on one H100.", "r²SCAN+rVV10 relaxation in our DFT code, 4 runs (99 atoms): 82 to 229 s each on 8 vCPUs (AMD EPYC, Intel Xeon).", "r²SCAN+rVV10 force constants in our DFT code, along moves proposed by the learned potential PET-MAD-S 1.6, 4 runs (99 atoms): 179 to 493 s each on 8 vCPUs (AMD EPYC, Intel Xeon)."]}